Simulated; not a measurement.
{"formula": "BaNiSb2", "space_group": "Fmm2", "property": "optical response and colour of a metal", "method": {"name": "r²SCAN+rVV10", "program": "dft", "known_error": "In our tests on 21 metals, its reflectance near 633 nm missed the measured one by 4 percentage points in the median, but by 19 to 28 in copper, TiN and AuAl₂, and in an earlier test by 38 in VN."}, "notes": ["The spectrum is that of independent particles, without local fields or spin–orbit coupling. The free electrons' damping isn't calculated, but taken as 0.1 eV. The transitions between bands are smeared by 0.1 eV, and their lifetimes, which would smooth peaks and dips, are left out.", "A reflectance is a flat surface's at normal incidence, and the colour is that of its mirror reflection in daylight. They and ε are means over polarisations. The film is free-standing and has that mean ε, and the sunlight is AM1.5G. The sphere is far smaller than the wavelength, and a value for a range is a mean over photon energy.", "The lowest plasmon is taken as the first energy at which ε₁ rises through zero with an ε₂ under 2, or under 5 if that zero is sharp. The strongest peak of energy loss can lie far higher. Over 8 eV ε₁ often grazes zero, so the plasmon can be many eV wide, and another zero could have counted. Its energy hasn't been tested against measurement."], "caution": "The crystal's structure or ground state is in some doubt; see the notes after the results.", "structure": {"cell": {"a": 6.353, "b": 22.624, "c": 6.262}, "sites": [["Ba", "8c", 0, 0.1229, 0], ["Ni", "8b", 0.25, 0.25, 0.2495], ["Sb", "8c", 0, 0.1985, 0.4993], ["Sb", "8d", 0.2263, 0, 0.268]], "relaxed_in": "r²SCAN+rVV10", "starting_structure": "a calculated one from the Alexandria database"}, "values": {"unscreened_plasma_energy_of_free_electrons_eV": 3.35, "least_unscreened_plasma_energy_over_polarisations_eV": 1.04, "polarisation_of_plasmon_and_onset": "along c", "lowest_plasmon_eV": 12.01, "interband_onset_eV": null, "reflectance_percent": {"450 nm": 40, "550 nm": 44, "633 nm": 52, "650 nm": 52}, "permittivity_at_633_nm": {"ε1": -3.3, "ε2": 13}, "interband_ε2": {"0.5 eV": 44, "0.75 eV": 30, "1 eV": 16, "1.25 eV": 13, "1.5 eV": 16, "2 eV": 12, "3 eV": 6.1, "5 eV": 8.4}, "plasmonic_quality_−ε1/ε2_at_633_nm": 0.26, "colour_CIELAB": {"L*": 73, "a*": 4, "b*": 6, "C*": 8}, "sunlight_absorbed_by_an_opaque_piece_percent": 50, "daylight_through_a_10_nm_film_percent": 41, "width_of_hyperbolic_range_eV": 0.34, "absorption_of_a_small_sphere_in_water_um2_per_um3": {"400 to 700 nm": 21, "700 to 1350 nm": 5.2}, "mean_interband_ε2_from_800_to_2500_nm": 22}, "ground_state": {"method": "r²SCAN+rVV10", "program": "dft", "energy_above_hull_meV_per_atom": 70, "magnetic_order": "none"}, "notes_on_the_results": {"notes": ["The free electrons' plasma energy is 3.35 eV (3.7 along a, 1.0 along b and 4.3 along c). The plasmon is given for light polarised along c, where the crystal conducts best. That polarisation's ε₁ first rises through zero at 3.59 eV, but with an ε₂ of 5.5 that is too damped to count as a plasmon. The lowest zero that is sharp, or has little loss, is the plasmon at 12.01 eV.", "Up to 8 eV, the mean ε₂ of the transitions between bands has local peaks of 18 at 1.7 eV and 8.8 at 4.8 eV. For light polarised along c, the ε₂ of the transitions between bands is already over 1 at 0.3 eV, the lowest energy that is looked at, so no onset is given. A clear window, in which it stays under 1 just above the plasmon, is looked for only where the plasmon lies under 5 eV.", "At 633 nm, by axis, ε is −8.0 + 22i along a, 6.3 + 6.2i along b and −8.1 + 9.5i along c. Depending on the polarisation, it reflects 63% along a, 28% along b and 64% along c, a contrast of 36 points.", "The absorption of a small sphere of it in water has no strong, clear peak between 0.5 and 5 eV, but rises to 61 μm² per μm³ by 5 eV. The sphere's plasmon needs ε₁ near −3.5 and a small ε₂.", "From 0.83 eV to 1.17 eV the crystal is hyperbolic: ε₁ is negative for one polarisation and positive for another, and in both larger in size than ε₂. The loss matters least at 1.05 eV, where ε is 7.5 + 12i along a, 11 + 7.6i along b and −37 + 27i along c. Its lower end is set by the negative ε₁, and just beyond it ε is −55 + 56i along c. Its upper end is set by the positive ε₁, and just beyond it ε is 9.1 + 9.3i along b. The next widest such range is from 1.38 to 1.60 eV.", "The remaining notes are on the crystal's structure and ground state.", "Another structure of this formula, one built by analogy with a form of BaPdSb₂, in space group Cmcm, lies 62 meV per atom below the crystal."]}, "run_times": {"this_property": ["r²SCAN+rVV10 single point with independent-particle optics (8 atoms, 297 k-points, 142 bands, k·p interpolation between the k-points): 3.4 min on 4 vCPUs (Intel Xeon)."]}}